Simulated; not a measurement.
{"formula": "ZrVCo", "space_group": "Imma", "property": "magnetocrystalline anisotropy and orbital moments", "method": {"name": "r²SCAN with spin–orbit coupling, in the projected form, by second variation, summed by tetrahedra, without the spins' canting", "program": "dft", "known_error": "On 20 ferromagnetic metals in our tests, given their measured structures and orders, it had the measured easy direction for 16 and the anisotropy constant within a factor of two for 10, but another order can reverse its sign. r²SCAN has no unique form for spins that can tilt. On 60 random magnets with small cells, in the DFT code but with smearing, older PAW data and coarser k-meshes, the spin–orbit part in its multicollinear form, which we trust less, differed from the projected form's by a median of 21%, and had the other sign for 6."}, "notes": ["The anisotropy is for 0 K, and includes the dipolar energy. We haven't tested the orbital moments against measurements."], "caution": "The crystal's structure or ground state is in some doubt; see the notes after the results.", "values": {"anisotropy_constant_MJ_per_m3": 0.06, "anisotropy_energy_meV_per_magnetic_atom": 0.017, "easy_axis": "c", "hard_axis": "b", "direction_is_clear_of_the_k_point_error": true, "orbital_moments_μB": {"spins along c": {"Co": 0.028}, "spins along a": {"Co": 0.02}}}, "structure": {"cell": {"a": 4.893, "b": 5.199, "c": 7.044}, "sites": [["Zr", "4e", 0, 0.25, 0.6256], ["V", "4c", 0.25, 0.25, 0.25], ["Co", "4a", 0, 0, 0]], "relaxed_in": "r²SCAN", "starting_structure": "a calculated one from the Alexandria database"}, "ground_state": {"method": "r²SCAN", "program": "dft", "energy_above_hull_meV_per_atom": null, "magnetic_order": "antiferromagnetic", "kind_of_order_is_decided_in_this_method": false}, "notes_on_the_results": {"notes": ["In the calculated order, spins are opposed in all of the Co–Co pairs at 2.60 Å. The real crystal's pattern can be another.", "Spin–orbit coupling is added to the collinear state by second variation. In r²SCAN the spin moments within atomic spheres are Co ±0.53 μB.", "The easiest direction is c. Spins along a cost 0.0168 meV per magnetic atom more, and along b, the hardest, 0.0287. The barrier between the first two is K = 0.060 MJ/m³, to within about 0.005 from the k-points and how they are summed.", "In meV per magnetic atom, the energy along a less that along c is made of +0.0140 from spin–orbit coupling in second variation with smearing, +0.0029 from removing the smearing and −0.0001 from the dipolar fields between the atoms (without a sample's shape). Half the change in each element's spin–orbit energy is Zr +0.0046, V +0.0004, Co +0.0093. That splits what two elements cause together equally between them, and would add up to the first part if second order were exact.", "Orbital moments are means over a site's atoms, projected on orthogonalised (Löwdin) atomic orbitals, in second variation, and positive where parallel to the atom's spin.", "The dipolar part is summed over the spin density of the run without spin–orbit coupling. It leaves out each atom's field on itself, taking an atom to be all the points that lie nearest to it. With touching spheres as the atoms, it would be +0.0000 meV per magnetic atom, in place of −0.0001.", "In its projected form, r²SCAN sees the spin density only along the direction that is being tested, so a tilt of the spins away from that direction has no exchange field. Symmetry lets the spins cant when they lie along some of these directions. The projected form leaves out the energy of that canting, which can exceed the whole anisotropy, and reverse its sign.", "The moments in this calculation differ from the ground state's by up to 0.11 μB, so it may be in another electronic state, with another anisotropy.", "The finest k-mesh has 3,456 points. The directions' energies are summed on it by tetrahedra, which have no smearing but converge more slowly with the k-mesh. The density, the spin and orbital moments and the elements' shares have a Gaussian smearing of 0.1 eV. The PAW data and the cutoff, of 561 eV, are the defaults of the DFT code.", "The remaining notes are on the crystal's structure and ground state.", "The magnetic order is undecided, since the lowest states are too close to rank with confidence. DFT often gives a metal weak moments that the real one lacks, so this one's may not be real.", "The energy above the hull isn't given."]}, "run_times": {"this_property": ["r²SCAN single point (6 atoms, 432 k-points, spin-polarised): 51 s on 4 vCPUs (Intel Xeon).", "NumPy and SciPy, dipolar sum over the spin density: 4 s on 4 vCPUs (Intel Xeon).", "r²SCAN single point with force-theorem magnetic anisotropy, continued from the converged state (6 atoms, 432 k-points, 3,456-point k-mesh for the non-self-consistent bands, spin-polarised): 7.2 min on 4 vCPUs (Intel Xeon).", "Together these used 33 vCPU-minutes."]}}